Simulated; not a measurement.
{"formula": "CoGeTe3", "space_group": "R-3", "property": "band gap under pressure", "method": {"name": "r²SCAN+rVV10, from cells of slightly less and more volume with the shape and atoms relaxed, at 0 K", "program": "dft", "known_error": "In our tests of r²SCAN on nine mostly stiff crystals without moments, the gap's dE/d ln V was on average 1.0 eV from the measured one and its dE/dP 7 meV per GPa, though a soft crystal's error per GPa can be many times that."}, "notes": ["Its molecules, chains or layers are only weakly bound to one another, so the modulus, and any slope per GPa, is rough.", "The remaining notes are on the crystal's structure and ground state.", "With spin–orbit coupling a gap in r²SCAN+rVV10 is usually too narrow, so it needn't be nearer the real one than the gap without."], "caution": "Some of these results are doubtful; see the notes after them.", "structure": {"cell": {"a": 6.674, "c": 19.97}, "sites": [["Co", "6c", 0, 0, 0.1656], ["Ge", "6c", 0, 0, 0.44], ["Te", "18f", 0.0031, 0.3887, 0.4221]], "relaxed_in": "r²SCAN+rVV10", "starting_structure": "a calculated one from the Alexandria database"}, "values": {"gap_slope_with_pressure_meV_per_GPa": -245, "gap_slope_with_log_volume_eV": 6.47, "least_direct_gap_slope_with_log_volume_eV": 3.37, "hydrostatic_bulk_modulus_GPa": 26.4}, "ground_state": {"method": "r²SCAN+rVV10", "program": "dft", "energy_above_hull_meV_per_atom": 39, "band_gap_eV": 0.29, "band_gap_with_spin_orbit_eV": 0.09, "magnetic_order": "none"}, "notes_on_the_results": {"notes": ["With 1% less and more volume (steps of 0.01 in ln V), and the shape and atoms relaxed, the pressure changes by +0.28 and −0.25 GPa, which is a bulk modulus of 26.4 GPa. Each 1% of volume changes a by 0.08% and c by 0.83%.", "The r²SCAN+rVV10 gap changes by −66 meV when squeezed and by +64 meV when stretched, so dE/d ln V is 6.47 eV and dE/dP is −244.8 meV per GPa.", "The least direct gap changes by −34 meV when squeezed and by +34 meV when stretched, so its dE/d ln V is 3.37 eV and its dE/dP is −127.5 meV per GPa.", "Spin–orbit coupling more than halves the gap in r²SCAN+rVV10, so these values, which leave it out, may be far off.", "The remaining notes are on the crystal's structure and ground state.", "In r²SCAN+rVV10, a gap as narrow as this crystal's is often half the real one, or less."]}, "run_times": {"this_property": ["r²SCAN+rVV10 relaxation in a fixed cell, 5 runs (10 atoms, 196 k-points): from 9 s (1 step) to 20 s (5 steps) on 16 vCPUs (AMD EPYC), summing to 68 s.", "r²SCAN+rVV10 single point with band energies, 3 runs (10 atoms, 98 k-points, bands at 94 k-points): 10 to 13 s each on 16 vCPUs (AMD EPYC), summing to 36 s.", "Together these used 28 vCPU-minutes."]}}